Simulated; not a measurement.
{"formula": "Zr7Bi2", "space_group": "P-62m", "property": "Bader charges", "method": {"name": "r²SCAN, with Bader's analysis of the density", "program": "our DFT code", "known_error": "In our tests on over 100 crystals, our DFT code's and VASP's mean charges of an element differed by 0.01 e in the median, and by about 0.3 e at most, in perchlorates, where our DFT code's match a calculation with all the electrons."}, "notes": ["Sites are numbered by element in the order of the structure's list, and are given only where an element's atoms differ by 0.05 e or more.", "A Bader charge is not an oxidation state: in a salt it's usually smaller, and in an alloy it also counts how the atoms share the space.", "Our own script averages the atoms' charges, and gives any maximum of the density on a bond between two like atoms of a non-metal or metalloid to those atoms.", "Electrons between the atoms, as in an electride, count as an atom's unless the density has a maximum there.", "The values leave out spin–orbit coupling."], "structure": {"cell": {"a": 7.923, "c": 3.937}, "sites": [["Zr", "1a", 0, 0, 0], ["Zr", "3f", 0.4028, 0, 0], ["Zr", "3g", 0.7515, 0, 0.5], ["Bi", "2d", "1/3", "2/3", 0.5]], "relaxed_in": "r²SCAN", "starting_structure": "a calculated one from the Open Quantum Materials Database"}, "values": {"mean_charges_e": {"Zr": 0.48, "Bi": -1.69}, "charges_of_unlike_sites_e": {"Zr1": -1.23, "Zr2": 0.93, "Zr3": 0.61}, "mean_basin_volumes_Å3": {"Zr": 21.0, "Bi": 33.5}}, "ground_state": {"method": "r²SCAN", "program": "our DFT code", "energy_above_hull_meV_per_atom": 67, "magnetic_order": "none"}, "run_times": {"this_property": ["Our DFT code, r²SCAN single point with Bader charges (9 atoms, 637 k-points): 63 s on 4 vCPUs (AMD EPYC)."]}}